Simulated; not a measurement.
{"formula": "LiNdTiO4", "space_group": "P4/nmm", "property": "band gap", "method": {"name": "HSE06, without phonons or spin–orbit coupling", "program": "our DFT code"}, "notes": ["HSE06's band edges were sought on its k-mesh, at points where the ground state's bands lie at or near their edges, and where its own levels pointed to a narrower gap. So a place that symmetry doesn't fix is usually taken from those bands, and is only rough.", "Real 4f levels can lie within the gap, and absorb light below it.", "Coordinates of k are in the reciprocal axes of the conventional cell.", "The remaining notes are on the crystal's structure and ground state.", "Nd is calculated as trivalent, with its 4f electrons held in the core, so their moment and levels are left out. Its PAW file is pslibrary's, regenerated with an added f projector that was set by agreement with VASP."], "structure": {"origin_choice": 2, "cell": {"a": 3.712, "c": 12.152}, "sites": [["Li", "2a", 0.75, 0.25, 0], ["Nd", "2c", 0.25, 0.25, 0.3833], ["Ti", "2c", 0.25, 0.25, 0.7925], ["O", "2c", 0.25, 0.25, 0.576], ["O", "2c", 0.25, 0.25, 0.939], ["O", "4f", 0.75, 0.25, 0.2485]], "relaxed_in": "r²SCAN", "starting_structure": "a calculated one from the Materials Project"}, "values": {"band_gap_eV": 4.07, "gap_type": "indirect", "valence_top_at": "near k = (0.13, 0, 0)", "conduction_bottom_at": "Γ", "least_direct_gap_eV": 4.14, "least_direct_gap_at": "Γ"}, "ground_state": {"method": "r²SCAN", "program": "our DFT code", "energy_above_hull_meV_per_atom": 14, "band_gap_eV": 2.87, "magnetic_order_without_4f_moments": "none"}, "notes_on_the_results": {"notes": ["At their nearest, the two edges' k-points lie 0.22 Å⁻¹ apart."], "on_the_method": {"known_error": "In our tests on 35 oxides of early transition metals to which it gave over 4 eV, HSE06's gap was always wider than the measured one, mostly an edge of absorption, by 1.0 eV on average."}}, "run_times": {"this_property": ["Our DFT code, HSE06 single point with band energies (14 atoms, 50 k-points, bands at 3 k-points): 50 s on 16 vCPUs (AMD EPYC)."]}}